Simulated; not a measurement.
{"formula": "KLiFe2Cl8", "space_group": "C2/m", "property": "effective masses", "method": {"name": "r²SCAN+U+rVV10 without spin–orbit coupling or phonons, as the bare bands' conductivity masses, averaged over each edge's carriers at 300 K", "program": "The DFT code and BoltzTraP2 26.3.1"}, "notes": ["A carrier's mass is the harmonic mean over directions.", "The distance to the next band is the least at one k-point, among the states within 0.1 eV of the edge.", "The masses are averaged over magnetic domains.", "The moments are held in their order, which a real crystal may have lost at 300 K. Another order, even of nearly the same energy, can halve or double a heavy mass.", "Values are capped at 50 mₑ. A heavier mass is only rough, and the interpolation's noise can make it far too light.", "These masses can depend strongly on the U, and with the same U two codes differed by a quarter in one of our tests. Real carriers in such a crystal may hop as small polarons, which are left out.", "The remaining notes are on the crystal's structure and ground state.", "In our tests on five chlorides and bromides, the gap in r²SCAN with a U was up to 1.5 eV too narrow.", "r²SCAN+U+rVV10 can choose the wrong magnetic order, or give one to a crystal that really has none."], "caution": "Some of these results are doubtful; see the notes after them.", "values": {"electron_mass_mₑ": 35, "electron_masses_by_direction_mₑ": {"at 3° from the normal to the bc plane": 27, "along b": 36, "at 3° from c": 48}, "electron_density_of_states_mass_mₑ": 16, "effective_density_of_conduction_states_at_300_K_per_cm3": 1.7e+21, "distance_to_the_next_conduction_band_of_its_spin_eV": 0.0, "hole_mass_mₑ": 4.7, "hole_masses_by_direction_mₑ": {"along b": 2.0, "at 2° from a": 7.5, "at 2° from the normal to the ab plane": "over 50"}, "hole_density_of_states_mass_mₑ": 5.6, "effective_density_of_valence_states_at_300_K_per_cm3": 3.3e+20, "distance_to_the_next_valence_band_of_its_spin_eV": 0.02}, "structure": {"cell": {"a": 10.094, "b": 7.165, "c": 8.879, "beta": 97.8}, "sites": [["K", "2a", 0, 0, 0], ["Li", "2c", 0, 0, 0.5], ["Fe", "4i", 0.3923, 0, 0.7158], ["Cl", "4i", 0.2476, 0, 0.508], ["Cl", "4i", 0.3094, 0, 0.9327], ["Cl", "8j", -0.0221, 0.2489, 0.2868]], "relaxed_in": "r²SCAN+U+rVV10 (U = 2.5 eV on Fe)", "starting_structure": "a calculated one from the Alexandria database"}, "ground_state": {"method": "r²SCAN+U+rVV10", "program": "dft", "energy_above_hull_meV_per_atom": 29, "magnetic_order": "antiferromagnetic"}, "notes_on_the_results": {"notes": ["Holes: 2.05 mₑ along b, 7.45 at 2° from a and 57 at 2° from the normal to the ab plane, with a harmonic mean of 4.69. Their density-of-states mass, with all bands and valleys, is 5.57 mₑ. At the edge's own wavevector, the next band of its spin lies 0.10 eV lower. Among the states within 0.1 eV of the edge, that vertical distance falls to about 0.02 eV.", "The magnetic cell is twice as large as the crystal's primitive cell. That folds the bands, so the next band can be the same one, brought from another wavevector.", "A check of the slopes at some points suggests that the interpolation makes the electrons about 8% too heavy."], "on_the_method": {"known_error": "We have no test on magnets or on bands as narrow as its electrons' and holes', whose masses depend strongly on the functional and the U, and whose real carriers often hop as small polarons."}}, "run_times": {"this_property": ["r²SCAN+U+rVV10 single point with band energies, 5 runs (24 atoms, 72 k-points, spin-polarised): from 47 s (bands at 32 k-points) to 2.7 min (bands at 320 k-points) on 16 vCPUs, summing to 7.2 min.", "BoltzTraP2, band interpolation and Boltzmann transport (24 atoms, 38 bands, 342 irreducible k-points): 9 s on 4 vCPUs (AMD EPYC).", "Together these used 1.9 vCPU-hours."]}}